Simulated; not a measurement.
{"formula": "LaPuH2Cl4", "space_group": "P-6m2", "property": "band gap", "method": {"name": "HSE06, without phonons or spin–orbit coupling", "program": "dft", "known_error": "We have no test on such magnets, and in our tests on four magnetic dioxides of actinides HSE06 missed the measured gap by 0.3 eV on average."}, "notes": ["Whether the gap is direct is judged in the zone of the magnetic cell, which is 4 times as large as the crystal's primitive cell and folds its bands.", "Spin–orbit coupling, which is left out, splits a partly filled f shell, and may change this gap markedly.", "The remaining notes are on the crystal's structure and ground state.", "A partly filled 5f shell has several states in r²SCAN, and a calculation can end in one that is up to 0.1 eV per atom above the lowest, with another gap and another ranking of the magnetic orders.", "r²SCAN puts the filled 5f levels of plutonium too high and the empty ones too low, so the real gap may be much wider than r²SCAN's, as it was by 1.5 to 2 eV in our tests of three dioxides.", "r²SCAN+rVV10 can choose the wrong magnetic order, or give one to a crystal that really has none."], "caution": "Some of these results are doubtful; see the notes after them.", "structure": {"cell": {"a": 3.959, "c": 12.826}, "sites": [["La", "1a", 0, 0, 0], ["Pu", "1b", 0, 0, 0.5], ["H", "1c", "1/3", "2/3", 0], ["H", "1f", "2/3", "1/3", 0.5], ["Cl", "2h", "1/3", "2/3", 0.3652], ["Cl", "2i", "2/3", "1/3", 0.1408]], "relaxed_in": "r²SCAN+rVV10", "starting_structure": "a calculated one from the Open Quantum Materials Database"}, "values": {"band_gap_eV": 3.44, "gap_type": "direct", "least_direct_gap_eV": 3.44, "band_gap_with_spin_orbit_eV": null}, "ground_state": {"method": "r²SCAN+rVV10", "program": "dft", "energy_above_hull_meV_per_atom": 40, "band_gap_eV": 0.9, "band_gap_with_spin_orbit_eV": 0.55, "magnetic_order": "antiferromagnetic", "kind_of_order_is_decided_in_this_method": false}, "notes_on_the_results": {"notes": ["HSE06's state is the lower of two that were found with the d or f orbitals filled differently, by 3 meV per atom.", "HSE06 with spin–orbit coupling isn't set up here for magnets. The change that the coupling makes in r²SCAN+rVV10 would leave a gap of 3.10 eV, but what it does to this partly filled shell there needn't hold in HSE06.", "The remaining notes are on the crystal's structure and ground state.", "The ground state's moments on plutonium are the spins alone, without the orbital moments that spin–orbit coupling brings. The real moments on plutonium, and their order, may be quite different, or they may vanish.", "The magnetic order is undecided, since the states that were compared may fill their orbitals differently."]}, "run_times": {"this_property": ["HSE06 single point with band energies, 2 runs (32 atoms, 15 k-points, bands at 5 k-points, spin-polarised): 12 to 31 min each on 32 vCPUs (Intel Xeon).", "PBEsol+U single point, 2 runs (32 atoms, 9 k-points, spin-polarised): 52 to 90 s each on 4 vCPUs (Intel Xeon).", "PBEsol+U search for the lowest filling of the orbitals (32 atoms, 9 k-points, spin-polarised, light settings): 5.6 min on 4 vCPUs (Intel Xeon).", "Together these used 23 vCPU-hours."]}}